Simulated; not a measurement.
{"title": "Electromigration barriers: the Cu adatom on CuAl2(001)", "crystal": {"formula": "CuAl2", "structure": "θ phase", "space group": "I4/mcm (140)", "r²SCAN conventional cell's edges in Å, and its angles": [6.002, 6.002, 4.799, 90.0, 90.0, 90.0]}, "face": "An ideal cut, bare and relaxed, with no search for a reconstruction or segregation. It has Al outermost. Of this plane's 2 ideal cuts it's the lowest in r²SCAN, at the exact composition. Those cuts are all between whole layers. A face with only part of its top layer wasn't among them, and can be lower.", "method": "Plane-wave PAW DFT, in a periodic slab of 96 atoms, 8.2 Å thick, with its lowest layers held, about 15 Å of vacuum and a dipole correction, at the perfect crystal's lattice at 0 K, with no spin–orbit coupling or zero-point energy. The learned potential PET-MAD proposed the starting structures, and gives none of the values. Structures and vibrations are r²SCAN's, without spin, with 0.25 eV of Gaussian smearing and k-points about 0.26 Å⁻¹ apart. Energies are single points on an interpolated mesh that is twice as fine, extrapolated from 0.15 eV of smearing to none, each with a search for lower electronic and magnetic states at 0.26 Å⁻¹. PBEsol and RPBE take those structures, scaled to their own volumes of the crystal. The smooth cutoff's middle is 450 eV in r²SCAN and 360 eV in the others. The vibrations of form 2, form 3, the saddle of hop 4 and the saddle of hop 6 were run separately, in 25 minutes on an H100, and aren't among its listed runs.", "lab_check": "This method missed its lab check. The main method differed from 11 measured barriers of a metal's own adatom, on faces of Al, Cu, Ir, Rh and W, by 22% on average (9 too high), and gave no value for 1 more. Our limit for passing is 20%. Vacancies, formation energies and compounds' faces are unchecked.", "our_tests": "In r²SCAN, on pure metals, larger slabs moved 47 defects' easiest barriers on average by 5% of their mean size (0.29 eV at most, and 8 by over 10%), their formation energies by 10% (0.22 eV, and 22), and 39 activation energies by 4% (0.28 eV, and 7). Denser k-points moved barriers and activation energies by under 1% on average, and δD's prefactor by up to twofold. Compounds' faces weren't tested so. A search can miss a lower form or route. ", "about": "As this defect travels it carries 1 Cu atom with it. A migration barrier is the highest saddle of the lowest route found on which the defect advances without end, over the lowest form that has the same atoms, which needn't lie on that route. How much it carries depends on its number too, so the activation energy adds its formation energy, with atoms taken from or given to the bulk. That is an effective energy at 300 °C, with the chemical potentials that the bulk's single defects set at the exact composition. δD is its number per area in equilibrium, with its vibrations' entropy, times its diffusion coefficient and an atom's volume, on a terrace with no steps or thermal expansion. Neither δD nor the activation energy is given where it forms for under 0.15 eV in this slab, since a face with so cheap a defect wouldn't stay as it was cut. Rates are from classical harmonic transition-state theory, with the forms in equilibrium with each other, and are poor for barriers under about 0.15 eV. All methods use r²SCAN's vibrations of all the free atoms, in which any mode under 0.7 THz counts as that, but for a saddle's unstable one. Diffusion is that of a walk on the listed hops. A hop with no prefactor of its own takes that of r²SCAN's limiting one, and a form with no vibrations of its own takes the entropy of r²SCAN's lowest. The walk's count of parallel paths can be threefold off. The temperatures stand for a working chip, an accelerated test and the hottest step in making its wiring, at zero pressure. The current's force isn't calculated here. Lengths are in Å, volumes in Å³, charges in e and moments in μB. Bader charges are rough, and are left out where the program found their basins unstable.", "search": {"about": "The potential tried the extra atom's hops, alone and in exchange with a neighbour. The defect could have at most two further misplaced atoms or empty sites, within about 5 Å, and no deeper than 1.6 Å. It sought no saddle over 7 eV. r²SCAN screened the likely hops by single points, and refined the lowest routes by climbing-image elastic bands.", "on the potential": {"forms": 6, "elastic bands": 118}, "in r²SCAN": {"single points": 26, "relaxations": 8, "elastic bands": 10}}, "supercell": [[12.0034, 0.0, 0.0], [0.0, 12.0034, 0.0], [0.0, 0.0, 23.0]], "top layers of the clean face, in r²SCAN": {"Al": {"mean Bader charge": 0.8}, "Cu": {"mean Bader charge": -2.55}}, "forms, with energies over each method's lowest": [{"form": 1, "energy, eV": {"r²SCAN": 0.0, "PBEsol": 0.0, "RPBE": 0.02}, "in r²SCAN": {"parts": [{"part": "Cu adatom", "height over the top": 0.32, "straight beneath": "Al, 2.5 down", "neighbours": {"Al": "2 at 2.33, 1 at 2.38, 1 at 2.54", "Cu": "2 at 2.53"}}], "other atoms far off any site, with that distance": [["Al", 0.73], ["Al", 0.73], ["Al", 0.61]], "structure": {"elements, in order": "Al16Cu16Al48Cu17", "positions": [[5.046, 3.9565, 7.6998], [2.0452, 5.046, 7.6998], [0.9557, 2.0452, 7.6998], [3.9565, 0.9557, 7.6998], [5.046, 9.9582, 7.6998], [2.0452, 11.0477, 7.6998], [0.9557, 8.0469, 7.6998], [3.9565, 6.9574, 7.6998], [11.0477, 3.9565, 7.6998], [8.0469, 5.046, 7.6998], [6.9574, 2.0452, 7.6998], [9.9582, 0.9557, 7.6998], [11.0477, 9.9582, 7.6998], [8.0469, 11.0477, 7.6998], [6.9574, 8.0469, 7.6998], [9.9582, 6.9574, 7.6998], [3.0008, 3.0008, 6.5], [0.0, 0.0, 6.5], [0.0, 0.0, 8.8997], [3.0008, 3.0008, 8.8997], [3.0008, 9.0025, 6.5], [0.0, 6.0017, 6.5], [0.0, 6.0017, 8.8997], [3.0008, 9.0025, 8.8997], [9.0025, 3.0008, 6.5], [6.0017, 0.0, 6.5], [6.0017, 0.0, 8.8997], [9.0025, 3.0008, 8.8997], [9.0025, 9.0025, 6.5], [6.0017, 6.0017, 6.5], [6.0017, 6.0017, 8.8997], [9.0025, 9.0025, 8.8997], [2.0469, 0.9733, 10.0588], [5.0394, 2.0541, 10.0599], [3.9764, 5.0261, 10.0634], [0.9685, 3.9507, 10.0431], [5.0278, 3.9746, 12.5055], [2.028, 5.0562, 12.437], [0.9856, 2.0473, 12.4928], [4.0146, 1.0053, 12.5054], [2.1363, 0.8548, 14.6838], [4.7992, 1.5397, 15.1142], [3.4986, 5.5036, 14.6776], [0.8484, 3.8891, 14.6812], [2.0599, 6.9427, 10.0393], [5.0517, 8.034, 10.0431], [3.9561, 11.0595, 10.0387], [0.9612, 9.9621, 10.0413], [5.0796, 9.9469, 12.4285], [2.1126, 11.0893, 12.4303], [0.9747, 8.0276, 12.46], [3.9463, 6.9746, 12.4374], [1.6968, 7.3057, 14.9989], [5.113, 8.1541, 14.6817], [4.0307, 10.9768, 14.74], [0.9369, 9.9275, 14.6754], [8.0331, 0.9693, 10.0435], [11.0542, 2.043, 10.0448], [9.9464, 5.0464, 10.0388], [6.9483, 3.963, 10.0597], [11.059, 3.9227, 12.4284], [7.9971, 4.9877, 12.5053], [6.9133, 2.0891, 12.5149], [9.9677, 0.9307, 12.4553], [8.1245, 0.8779, 14.6729], [11.0615, 2.0239, 14.7205], [10.0296, 4.9715, 14.7402], [7.4629, 4.2038, 15.1144], [8.0292, 6.9556, 10.0588], [11.0438, 8.0413, 10.0413], [9.9596, 11.0463, 10.0471], [6.9595, 9.9516, 10.0448], [11.0834, 9.9224, 12.4611], [8.0716, 11.0381, 12.4554], [6.955, 8.0169, 12.493], [9.9167, 6.8897, 12.4301], [8.1483, 6.8659, 14.6835], [11.0778, 8.0646, 14.6755], [9.9459, 11.0598, 14.7053], [6.9782, 9.9443, 14.7204], [3.0039, 3.0076, 11.3499], [0.0118, -0.0059, 11.3151], [0.0382, -0.0176, 13.7701], [3.0475, 3.0464, 13.8949], [3.0037, 9.0078, 11.2916], [-0.0053, 5.9987, 11.2914], [-0.019, 5.9934, 13.7269], [3.0088, 9.0218, 13.7271], [8.9962, 2.9882, 11.2929], [6.0142, 0.0062, 11.2929], [6.0482, -0.012, 13.7246], [9.0145, 2.9543, 13.7246], [9.0083, 8.9907, 11.3151], [5.9947, 5.9986, 11.3501], [5.9562, 5.9552, 13.895], [9.0199, 8.9642, 13.7701], [5.1622, 3.8406, 15.0346]]}}}, {"form": 2, "energy, eV": {"r²SCAN": 0.01, "PBEsol": 0.0, "RPBE": 0.0}, "in r²SCAN": {"parts": [{"part": "Cu adatom", "height over the top": 0.5, "straight beneath": "Al, 2.6 down", "neighbours": {"Al": "2 at 2.31, 1 at 2.33, 1 at 2.63", "Cu": "2 at 2.52"}}], "other atoms far off any site, with that distance": [["Al", 0.87], ["Al", 0.85]], "its vibrations' entropy over form 1's, in k": 0.8, "its share of these defects at 300 °C": 0.49}}, {"form": 3, "energy, eV": {"r²SCAN": 0.06, "PBEsol": 0.08, "RPBE": 0.12}, "in r²SCAN": {"parts": [{"part": "Cu adatom", "height over the top": -0.08, "straight beneath": "no atom", "neighbours": {"Al": "2 at 2.37, 1 at 2.42, 1 at 2.54, 1 at 2.73, 1 at 2.87", "Cu": "2 at 2.63"}}], "dumbbell": "Cu and Al share Al's site, 2.37 Å apart.", "other atoms far off any site, with that distance": [["Al", 1.02], ["Al", 1.02], ["Al", 0.88], ["Al", 0.66]], "its vibrations' entropy over form 1's, in k": 1.2, "its share of these defects at 300 °C": 0.27}}, {"form": 4, "energy, eV": {"r²SCAN": 0.25, "PBEsol": 0.1, "RPBE": 0.1}, "in r²SCAN": {"parts": [{"part": "Cu adatom", "height over the top": 1.3, "straight beneath": "Cu, 2.4 down", "neighbours": {"Cu": "1 at 2.42", "Al": "4 at 2.48"}}]}}, {"form": 5, "energy, eV": {"r²SCAN": 0.38, "PBEsol": 0.33, "RPBE": 0.31}, "in r²SCAN": {"parts": [{"part": "Cu on Al's site", "site's depth under the top": 0.0}, {"part": "Al adatom", "height over the top": 1.5, "straight beneath": "Cu, 2.6 down", "neighbours": {"Cu": "1 at 2.40, 1 at 2.59", "Al": "1 at 2.62, 1 at 2.78, 1 at 2.82, 1 at 2.95"}}], "the parts' distances from each other, from an antisite's lattice site": [2.5], "other atoms far off any site, with that distance": [["Al", 1.16], ["Cu", 1.02]]}}, {"form": 6, "energy, eV": {"r²SCAN": 0.45, "PBEsol": 0.31, "RPBE": 0.36}, "in r²SCAN": {"parts": [{"part": "Cu on Al's site", "site's depth under the top": 0.0}, {"part": "Al adatom", "height over the top": 1.45, "straight beneath": "Cu, 2.5 down", "neighbours": {"Cu": "1 at 2.55, 1 at 2.62", "Al": "1 at 2.62, 1 at 2.63, 1 at 2.86"}}], "the parts' distances from each other, from an antisite's lattice site": [2.39]}}], "hops, with energies likewise": [{"hop": 1, "from form": 3, "to form": 2, "moves": ["Cu goes 1.11 Å", "Al goes 0.92 Å, from off the sites to Al's site"], "saddle, eV": {"r²SCAN": 0.1, "PBEsol": 0.08, "RPBE": 0.14}, "note": "To within 0.15 Å, its saddle is also that of hop 2, and they share its rate in the diffusion."}, {"hop": 2, "from form": 3, "to form": 1, "moves": ["Al goes 0.95 Å, from off the sites to Al's site", "Cu goes 0.73 Å", "Al goes 0.69 Å"], "saddle, eV": {"r²SCAN": 0.1, "PBEsol": 0.08, "RPBE": 0.14}, "note": "To within 0.15 Å, its saddle is also that of hop 1, and they share its rate in the diffusion."}, {"hop": 3, "from form": 5, "to form": 6, "moves": ["Cu goes 1.34 Å, from off the sites to Al's site", "Al goes 1.2 Å, from off the sites to Al's site"], "saddle, eV": {"r²SCAN": 0.5, "PBEsol": 0.37, "RPBE": 0.39}, "r²SCAN Vineyard prefactor from form 1, THz": 20.0}, {"hop": 4, "from form": 2, "to form": 6, "moves": ["Al goes 2.39 Å, from Al's site to off the sites", "Cu goes 1.99 Å, from off the sites to Al's site", "Al goes 1.09 Å", "Al goes 1.04 Å, from off the sites to Al's site"], "saddle, eV": {"r²SCAN": 0.48, "PBEsol": 0.34, "RPBE": 0.43}, "r²SCAN Vineyard prefactor from form 1, THz": 15.0}, {"hop": 5, "from form": 5, "to form": 2, "moves": ["Al goes 2.81 Å, from off the sites to Al's site", "Al goes 1.94 Å"], "saddle, eV": {"r²SCAN": 0.53, "PBEsol": 0.5, "RPBE": 0.42}, "r²SCAN Vineyard prefactor from form 1, THz": 5.1, "note": "To within 0.15 Å, its saddle is also that of hop 6, and they share its rate in the diffusion."}, {"hop": 6, "from form": 5, "to form": 1, "moves": ["Al goes 2.69 Å, from off the sites to Al's site", "Al goes 1.71 Å, from off the sites to Al's site"], "saddle, eV": {"r²SCAN": 0.53, "PBEsol": 0.5, "RPBE": 0.42}, "r²SCAN Vineyard prefactor from form 1, THz": 5.1, "note": "To within 0.15 Å, its saddle is also that of hop 5, and they share its rate in the diffusion."}], "directions": {"in any direction": {"the hops in one period of r²SCAN's route, each in some orientation and sense": [5, 4, 3, 5, 4, 3], "limiting hop": {"r²SCAN": 5, "PBEsol": 6, "RPBE": 4}, "migration barrier, eV": {"r²SCAN": 0.53, "PBEsol": 0.5, "RPBE": 0.43, "spread": "0.10 eV, or 21% of their mean size"}, "activation energy, with its formation, eV": {"r²SCAN": 1.18, "PBEsol": 1.24, "RPBE": 0.89, "spread": "0.35 eV, or 31% of their mean size"}, "rates": {"r²SCAN unstable mode, i THz": 1.7, "r²SCAN Vineyard prefactor from form 1, in the fixed cell, THz": 5.1, "prefactor in a method with another limiting hop or lowest form, from r²SCAN's vibrations of those, as used, THz": {"PBEsol": 5.1, "RPBE": 6.7}, "log10 of the passages over one such saddle each way, per second, over the number of defects in the lowest form": {"100 °C": {"r²SCAN": 5.6, "PBEsol": 6.0, "RPBE": 7.1, "spread": 1.5}, "300 °C": {"r²SCAN": 8.1, "PBEsol": 8.3, "RPBE": 9.1, "spread": 1.0}, "400 °C": {"r²SCAN": 8.8, "PBEsol": 9.0, "RPBE": 9.6, "spread": 0.8}}}, "log10 of the defect's own diffusion coefficient at 300 °C, in cm²/s": {"r²SCAN": -7.7, "PBEsol": -7.3, "RPBE": -6.8}, "log10 of δD, in cm³/s": {"100 °C": {"r²SCAN": -25.9, "PBEsol": -26.7, "RPBE": -22.2, "spread": 4.5}, "300 °C": {"r²SCAN": -20.4, "PBEsol": -20.9, "RPBE": -18.0, "spread": 2.9}, "400 °C": {"r²SCAN": -18.9, "PBEsol": -19.3, "RPBE": -16.8, "spread": 2.5}}, "limiting saddle, in r²SCAN": {"moving atoms": [{"element": "Al", "off the straight line": 0.78, "neighbours": {"Cu": "1 at 2.40, 1 at 2.59", "Al": "1 at 2.51, 1 at 2.56"}}, {"element": "Al", "off the straight line": 0.37, "neighbours": {"Cu": "1 at 2.38, 1 at 2.54", "Al": "1 at 2.56, 1 at 2.74, 1 at 2.87, 1 at 2.89"}}], "structure": {"elements, in order": "Al16Cu16Al48Cu17", "positions": [[5.046, 3.9565, 7.6998], [2.0452, 5.046, 7.6998], [0.9557, 2.0452, 7.6998], [3.9565, 0.9557, 7.6998], [5.046, 9.9582, 7.6998], [2.0452, 11.0477, 7.6998], [0.9557, 8.0469, 7.6998], [3.9565, 6.9574, 7.6998], [11.0477, 3.9565, 7.6998], [8.0469, 5.046, 7.6998], [6.9574, 2.0452, 7.6998], [9.9582, 0.9557, 7.6998], [11.0477, 9.9582, 7.6998], [8.0469, 11.0477, 7.6998], [6.9574, 8.0469, 7.6998], [9.9582, 6.9574, 7.6998], [3.0008, 3.0008, 6.5], [0.0, 0.0, 6.5], [0.0, 0.0, 8.8997], [3.0008, 3.0008, 8.8997], [3.0008, 9.0025, 6.5], [0.0, 6.0017, 6.5], [0.0, 6.0017, 8.8997], [3.0008, 9.0025, 8.8997], [9.0025, 3.0008, 6.5], [6.0017, 0.0, 6.5], [6.0017, 0.0, 8.8997], [9.0025, 3.0008, 8.8997], [9.0025, 9.0025, 6.5], [6.0017, 6.0017, 6.5], [6.0017, 6.0017, 8.8997], [9.0025, 9.0025, 8.8997], [2.0573, 0.9722, 10.0586], [5.0179, 2.028, 10.0793], [3.9631, 5.0206, 10.052], [0.9891, 3.9602, 10.0708], [5.0644, 3.9815, 12.4931], [2.0438, 5.0314, 12.5101], [1.0335, 1.9844, 12.5282], [3.9604, 1.0071, 12.638], [5.602, 2.4906, 14.7674], [3.8599, 5.2563, 14.6771], [0.8499, 3.8933, 14.7213], [2.0532, 6.9411, 10.0394], [5.0491, 8.0538, 10.0364], [3.9573, 11.0654, 10.0482], [0.9619, 9.967, 10.0333], [5.03, 9.9996, 12.4597], [2.0734, 11.1088, 12.439], [0.9325, 8.0482, 12.4363], [3.9293, 6.9659, 12.4382], [1.979, 7.0235, 14.7531], [5.0256, 8.102, 14.7013], [3.8288, 10.9979, 14.7065], [0.8889, 9.9185, 14.6666], [8.0243, 0.9575, 10.0454], [11.0675, 2.0553, 10.0379], [9.959, 5.0481, 10.0379], [6.9365, 3.942, 10.0422], [11.0984, 3.8908, 12.4126], [8.0232, 5.0218, 12.4638], [6.9658, 2.0661, 12.4379], [9.9382, 0.9234, 12.4215], [8.1648, 0.8668, 14.676], [10.9642, 1.9637, 14.7399], [9.9666, 5.0343, 14.6862], [7.3533, 4.3537, 15.0137], [8.0378, 6.958, 10.0448], [11.0446, 8.0399, 10.0461], [9.9434, 11.0534, 10.0401], [6.9545, 9.9808, 10.0606], [11.0421, 9.942, 12.4438], [8.0146, 11.0436, 12.4787], [6.9165, 8.0933, 12.4476], [9.9303, 6.9189, 12.4554], [8.099, 6.9339, 14.6687], [11.0787, 8.074, 14.693], [9.9714, 11.0231, 14.7233], [6.8717, 9.9294, 14.7104], [3.6179, 1.3224, 15.7576], [3.0203, 2.9982, 11.362], [0.0017, 0.0018, 11.2857], [-0.0242, -0.0492, 13.6988], [3.0831, 3.0378, 13.8914], [2.9913, 9.0093, 11.2834], [-0.0007, 5.9923, 11.3083], [-0.0171, 5.9808, 13.7563], [2.9621, 9.0156, 13.7102], [9.0029, 3.0012, 11.2833], [5.9789, 0.0268, 11.344], [5.9676, 0.0765, 13.8563], [9.0242, 2.99, 13.7137], [8.997, 8.9983, 11.307], [5.9988, 6.0071, 11.3018], [6.0007, 6.0476, 13.743], [8.9786, 8.9955, 13.7639], [1.3628, 1.5042, 14.9662]]}}}}, "for reference, copper's adatom on (111), calculated alike": {"migration barrier, eV": {"r²SCAN": 0.05, "PBEsol": 0.05, "RPBE": 0.05}, "activation energy, with its formation, eV": {"r²SCAN": 0.94, "PBEsol": 0.99, "RPBE": 0.75}}, "run_times": ["r²SCAN relaxation of the crystal, and its stresses in each functional, in the DFT code (6 atoms): 61 s on 16 vCPUs (AMD EPYC).", "r²SCAN relaxation of the clean face in the DFT code (24 atoms): 17 s on 16 vCPUs (AMD EPYC).", "r²SCAN relaxation, 2 runs (96 to 97 atoms): 19 to 88 s each on 16 vCPUs (Intel Xeon, Intel Xeon 6975P-C).", "r²SCAN single point, with a search for lower electronic states, in the DFT code, 13 runs (96 to 97 atoms): 359 to 1,144 s each on 16 vCPUs (AMD EPYC, Intel Xeon).", "PBEsol single point, with a search for lower electronic states, in the DFT code (96 atoms): 17 s on one H100.", "RPBE single point, with a search for lower electronic states, in the DFT code (96 atoms): 15 s on one H100.", "r²SCAN vibrations in the DFT code (96 atoms): 31 s on one H100.", "search for forms and paths on a learned potential (97 atoms): 892 s on 16 vCPUs (Intel Xeon).", "r²SCAN single points on proposed structures in the DFT code, 7 runs (97 atoms): 9 to 17 s each on one H100.", "r²SCAN relaxation, 12 runs (97 atoms): 11 to 23 s each on one H100.", "r²SCAN climbing-image elastic band in the DFT code, 5 runs (97 atoms): 462 to 1,515 s each on 16 vCPUs (AMD EPYC, Intel Xeon, Intel Xeon 6975P-C).", "r²SCAN climbing-image elastic band in the DFT code, 14 runs (97 atoms): 22 to 75 s each on one H100.", "PBEsol single point, with a search for lower electronic states, in the DFT code, 12 runs (97 atoms): 122 to 319 s each on 16 vCPUs (AMD EPYC, Intel Xeon).", "RPBE single point, with a search for lower electronic states, in the DFT code, 12 runs (97 atoms): 123 to 483 s each on 16 vCPUs (AMD EPYC, Intel Xeon).", "r²SCAN vibrations, for some of the atoms, in the DFT code, 8 runs (97 atoms): 86 to 95 s each on one H100.", "r²SCAN vibrations, for some of the atoms, in the DFT code, 5 runs (97 atoms): 2,035 to 3,202 s each on 16 vCPUs (AMD EPYC, Intel Xeon).", "search for forms and paths on a learned potential (97 atoms): 974 s on 32 vCPUs (AMD EPYC)."]}